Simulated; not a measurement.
{"formula": "TmNi4Cd", "space_group": "F-43m", "property": "Bader charges", "method": {"name": "r²SCAN, with Bader's analysis of the density", "program": "our DFT code", "known_error": "In our tests on ten compounds of lanthanides with 4f in the core, our DFT code's charge on the lanthanide was 0.03 to 0.08 e higher than VASP's, and no other element's differed by more."}, "notes": ["A Bader charge is not an oxidation state: in a salt it's usually smaller, and in an alloy it also counts how the atoms share the space.", "Our own script averages the atoms' charges, and gives any maximum of the density on a bond between two like atoms of a non-metal or metalloid to those atoms.", "Electrons between the atoms, as in an electride, count as an atom's unless the density has a maximum there.", "The remaining notes are on the crystal's structure and ground state.", "Tm is calculated as trivalent, with its 4f electrons held in the core, so their moment and levels are left out. Its PAW file is pslibrary's, regenerated with an added f projector that was set by agreement with VASP."], "caution": "The crystal's structure or ground state is in some doubt; see the notes after the results.", "values": {"mean_charges_e": {"Tm": 1.55, "Ni": -0.41, "Cd": 0.09}, "mean_basin_volumes_Å3": {"Tm": 13.6, "Ni": 13.1, "Cd": 16.6}}, "structure": {"cell": {"a": 6.914}, "sites": [["Tm", "4a", 0, 0, 0], ["Ni", "16e", 0.6241, 0.6241, 0.6241], ["Cd", "4c", 0.25, 0.25, 0.25]], "relaxed_in": "r²SCAN", "starting_structure": "a calculated one from the Materials Project"}, "ground_state": {"method": "r²SCAN", "program": "our DFT code", "energy_above_hull_meV_per_atom": 0, "magnetic_order_without_4f_moments": "none", "kind_of_order_is_decided_in_this_method": false}, "notes_on_the_results": {"notes": ["The remaining notes are on the crystal's structure and ground state.", "A rougher run with a net moment of 1 μB held in the primitive cell lay 6.0 meV per atom lower, so a state with moments probably lies lower."]}, "run_times": {"this_property": ["Our DFT code, r²SCAN single point with Bader charges (6 atoms, 10×10×10 k-mesh): 16 s on 4 vCPUs (AMD EPYC)."]}}